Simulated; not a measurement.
{"formula": "YCu6O8", "space_group": "Fm-3m", "property": "dilute substitutional solute", "of": {"solute": "Ti"}, "method": {"name": "r²SCAN supercell, relaxed in a fixed cell and corrected for its strain", "program": "dft", "known_error": "In pure non-magnetic metals, plain r²SCAN missed 22 measured heats of solution by 0.13 eV on average and up to 0.5, 32 changes of volume by 0.6 Å³ and up to 3.8, with transition metals' the worst, and 18 bindings with a vacancy by 0.07 eV and up to 0.2, and all three heats at saturation were 0.3 to 0.7 eV too high; no compound was checked; no magnet was checked in this functional."}, "notes": ["One atom of Ti took the place of one of Y or Cu or O in a ferrimagnetic supercell of 90 atoms that repeats every 11.3 Å, and the atoms were relaxed in the fixed cell. Each of five unlike sites was calculated.", "The remaining notes are on the crystal's structure and ground state.", "Without a U, r²SCAN can turn an insulating oxide or halide with moments into a metal.", "r²SCAN can give a metal moments that are too large, or that the real one lacks, and can choose the wrong order."], "caution": "Some of these results are doubtful; see the notes after them.", "values": {"replaces": "Y", "heat_of_solution_from_its_element_eV": -7.27, "chemical_potential_of_the_replaced_atom_for_that_heat_from_its_element_eV": -8.09, "heat_of_solution_at_saturation_eV": 0.99, "change_of_volume_Å3_per_solute_atom": -11.2}, "structure": {"cell": {"a": 9.224}, "sites": [["Y", "4a", 0, 0, 0], ["Cu", "24d", 0, 0.25, 0.25], ["O", "32f", 0.1444, 0.1444, 0.1444]], "relaxed_in": "r²SCAN", "starting_structure": "a calculated one, made by putting other elements into a structure from the Materials Project or the Crystallography Open Database and relaxing it with the learned potential PET-OMat"}, "ground_state": {"method": "r²SCAN", "program": "dft", "energy_above_hull_meV_per_atom": 57, "magnetic_order": "ferrimagnetic"}, "notes_on_the_results": {"notes": ["Its heat of solution on Y is −7.27 eV, counted from ω-Ti (space group P6/mmm, lower in r²SCAN than its usual form), so dissolving it gives off heat. By these energies the host lies above a mixture of other phases, and so can't grow in equilibrium. The conditions that those would set stand in for its growth, and of them the one that favours the solute most is taken, with a chemical potential, counted from the element at 0 K, of −8.09 eV for Y, in equilibrium with O₂ gas at 1000 K and 1 bar, solid CuO from the Materials Project and solid YCu₂O₄ from the Materials Project. The heat would be −5.24 eV on Cu, −5.16 eV on Cu, −3.97 eV on O and −2.33 eV on O, in the growth that favours each. So those differences needn't be site preferences. The Ti prefers the site of Y to that of Cu by 2.03 eV where the host is grown poorest in Y or Cu, and the site of Y to that of Cu by 1.91 eV where it is poorest in O. At saturation the heat on Y is 0.99 eV, with chemical potentials, counted from the elements at 0 K, of −8.26 eV for Ti and −8.09 eV for Y, in equilibrium with O₂ gas at 1000 K and 1 bar, solid CuO from the Materials Project, solid YCu₂O₄ from the Materials Project and solid Y₂TiO₅ from the Materials Project. The higher the heat at saturation, the less dissolves. The host lies 57 meV per atom above its competing phases of other formulas, and is taken as level with them for the chemical potentials, which is a convention: setting them by the host and some of those phases could move a heat by many times that much.", "With the Ti on Y, relaxing moves the nearest atoms: 8 O by 0.17 Å inwards. The Ti stays on the site, and as nearest neighbours has 8 O at 2.14 Å. By the cell's stress and the host's bulk modulus, each atom of Ti would shrink the crystal by 11.2 Å³, or 86% of a mean atom's volume. For the fixed cell's strain, 0.03 eV has been taken off its energy there. For a large misfit, larger cells changed the heats by up to 0.2 eV in our three tests, and may change them by more. The Ti has next to no moment. It changes the crystal's net moment by −0.48 μB.", "On Cu the Ti would change the volume by +5.8 Å³, has a moment of 0.43 μB along the host's, and has 4 O at 1.92 Å. On Cu it would change the volume by +6.0 Å³, has a moment of 0.42 μB along the host's, and has 4 O at 1.92 Å. On O it would change the volume by +28.7 Å³, ends 1.18 Å off the site, has next to no moment, and has 4 O at 1.81 to 1.92 Å. On O it would change the volume by +29.5 Å³, ends 1.60 Å off the site, has next to no moment, and has 3 O at 1.83 Å.", "No site between the atoms was calculated. Each cell was relaxed again after the Ti had been pushed 0.3 Å off its place, so that no symmetry could hold it. That gained no more than 0.02 eV. A lower form may still have been missed. Zero-point motion and the entropy of vibrations are left out.", "Only the neutral solute was calculated. The host's bands only touch or overlap slightly, so the real crystal may have a gap, and a charged solute may then cost less.", "The remaining notes are on the crystal's structure and ground state.", "In its magnetic order, a distortion strains the crystal by up to 0.5% and shifts atoms by up to 0.02 Å, which is averaged out in the structure that is given."]}, "run_times": {"this_property": ["Choice of a supercell: 2 s on 16 vCPUs (AMD EPYC).", "r²SCAN single point, 16 runs (spin-polarised): from 41 s (15 atoms, 750 k-points) to 17 min (90 atoms, 5×5×5 k-mesh) on 16 vCPUs, summing to 82 min.", "r²SCAN single point, 2 runs (90 atoms, 5×5×5 k-mesh, spin-polarised): 14 to 16 min each on 32 vCPUs (Intel Xeon).", "r²SCAN relaxation in a fixed cell, 16 runs (90 atoms, 18 k-points, spin-polarised): from 2.2 min (4 steps) to 54 min (20 steps) on 16 vCPUs (Intel Xeon), summing to 2.4 h.", "Together these used 76 vCPU-hours.", "Its runs, timed or not, include those on the perfect crystal, but not any shared ones behind its elements' energies and its competing phases."]}}